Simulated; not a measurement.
{"formula": "Ba4ZnGa3", "space_group": "Pmm2", "property": "electric field gradients and quadrupole couplings", "method": {"name": "r²SCAN", "program": "dft", "known_error": "In our tests on 74 crystals, none a known magnet or with a U, 83 quadrupole couplings lay typically 10% from the measured ones, but small ones can be far off, and in four salts with nearly degenerate d orbitals Fe's Mössbauer splittings were mostly 1.6 to 3 times too large."}, "notes": ["The gradients are for atoms at rest. Vzz is the tensor's principal value of largest size. A coupling is the size of eQVzz/h, for the isotope's tabulated quadrupole moment Q (Stone, IAEA, INDC(NDS)-0833, 2021). A site's number counts its element's sites in the structure's order.", "The gradients are those of the magnetic state, whose order, uneven filling of the orbitals or slight distortion can give a site a gradient or an asymmetry that the structure's symmetry forbids. Where it makes a site's atoms differ, the largest is given. An NQR line leaves out the hyperfine field of that order, which would split it."], "caution": "Some of these results are doubtful; see the notes after them.", "values": {"sites": {"Ba1": {"Vzz_1e21_V_per_m2": 4.6, "asymmetry": 0.84, "isotope": "137Ba", "quadrupole_coupling_size_MHz": 26.2, "highest_NQR_line_MHz": 14.6}, "Ba2": {"Vzz_1e21_V_per_m2": -3.76, "asymmetry": 0.48, "isotope": "137Ba", "quadrupole_coupling_size_MHz": 21.5, "highest_NQR_line_MHz": 11.1}, "Ba3": {"Vzz_1e21_V_per_m2": -6.27, "asymmetry": 0.37, "isotope": "137Ba", "quadrupole_coupling_size_MHz": 35.8, "highest_NQR_line_MHz": 18.3}, "Ba4": {"Vzz_1e21_V_per_m2": 8.45, "asymmetry": 0.86, "isotope": "137Ba", "quadrupole_coupling_size_MHz": 48.2, "highest_NQR_line_MHz": 26.9}, "Zn": {"Vzz_1e21_V_per_m2": -8.11, "asymmetry": 0.19, "isotope": "67Zn", "quadrupole_coupling_size_MHz": 23.9, "highest_NQR_line_MHz": 7.12}, "Ga1": {"Vzz_1e21_V_per_m2": 6.05, "asymmetry": 0.75, "Vzz_axis": "along c", "isotope": "69Ga", "quadrupole_coupling_size_MHz": 25.0, "highest_NQR_line_MHz": 13.6}, "Ga2": {"Vzz_1e21_V_per_m2": 5.6, "asymmetry": 0.32, "Vzz_axis": "along c", "isotope": "69Ga", "quadrupole_coupling_size_MHz": 23.1, "highest_NQR_line_MHz": 11.8}, "Ga3": {"Vzz_1e21_V_per_m2": 5.19, "asymmetry": 0.31, "Vzz_axis": "along c", "isotope": "69Ga", "quadrupole_coupling_size_MHz": 21.4, "highest_NQR_line_MHz": 10.9}}}, "structure": {"cell": {"a": 5.377, "b": 4.606, "c": 11.166}, "sites": [["Ba", "1a", 0, 0, 0], ["Ba", "1b", 0, 0.5, 0.2972], ["Ba", "1c", 0.5, 0, 0.5026], ["Ba", "1d", 0.5, 0.5, 0.7976], ["Zn", "1a", 0, 0, 0.6884], ["Ga", "1b", 0, 0.5, 0.6074], ["Ga", "1c", 0.5, 0, 0.1993], ["Ga", "1d", 0.5, 0.5, 0.0999]], "relaxed_in": "r²SCAN", "starting_structure": "a guess, made by putting other elements into a known structure and scaling its cell"}, "ground_state": {"method": "r²SCAN", "program": "dft", "energy_above_hull_meV_per_atom": 31, "magnetic_order": "ferromagnetic", "kind_of_order_is_decided_in_this_method": false}, "notes_on_the_results": {"notes": ["By Löwdin's projections, Ga1's p orbital along the axis of Vzz holds 0.86 electrons, and the two across it 0.98 each on average; Ga2's p orbital along the axis of Vzz holds 0.69 electrons, and the two across it 0.78 each on average; Ga3's p orbital along the axis of Vzz holds 0.71 electrons, and the two across it 0.78 each on average. These counts move charge from anions to cations, so they compare only between sites with like neighbours, and to about 0.03 electron. In our tests an imbalance of under 0.2 electron followed the gradient poorly.", "At Ba1, Ba2, Ba3, Ba4 and Zn, a coarser mesh of k-points may change the gradient by up to a quarter, or by 0.04 × 10²¹ V/m² where it is small.", "Where the asymmetry is near 1, Vzz's sign and axis say little.", "The remaining notes are on the crystal's structure and ground state.", "The crystal's relaxation moved far from the starting structure.", "The magnetic order is undecided, since the lowest states are too close to rank with confidence. DFT often gives a metal weak moments that the real one lacks, so this one's may not be real."]}, "run_times": {"this_property": ["r²SCAN single point with electric field gradients, 2 runs (8 atoms, spin-polarised): 94 s (1,430 k-points) and 1.8 min (640 k-points) on 16 vCPUs.", "r²SCAN single point (8 atoms, 336 k-points, spin-polarised): 1.8 min on 16 vCPUs (Intel Xeon).", "Together these used 83 vCPU-minutes."]}}